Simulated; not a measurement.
{"step": "SiHI2* → SiI2* + H*", "covered_by": "Cl*, 6 in the cell, or 4.4 a nm²", "face": "Mo₃Si(110)", "about": "Part of a network of reactions for the thermal atomic layer deposition of Mo3Si on itself. The slab was cut from the crystal at rev-vdW-DF2's lattice (a = 4.891 Å), and is 6.7 Å thick, with its lowest 44% of atoms held and Si outermost. In rev-vdW-DF2 it had the lowest surface energy of 15 endings of 5 low-index faces that aren't polar, each in its smallest cell, at chemical potentials midway between those of the film's equilibria with its two neighbouring solids. In rev-vdW-DF2's tests of this slab with Cl, CO and an adatom, a finer k-mesh than the energies' moved an energy of adsorption by up to 0.008 eV (0.5%), a wider cell (where the site was the same) by 0.005 eV (0.3%), and more held layers by 0.05 eV (3.1%), where the percentages are of those energies' mean size.", "method": "Plane-wave PAW DFT in our DFT code. rev-vdW-DF2 made the structures and vibrations, from starts that learned potentials proposed, and r²SCAN+rVV10, optB88-vdW and RPBE are single points on those structures. optB88-vdW is close kin to rev-vdW-DF2, so their agreement shows little. RPBE has no dispersion, so it binds large fragments too weakly, to the slab and to each other. A star marks what is adsorbed. Energies are electronic, with no zero-point energy unless they say so. PET-MAD ran with D3 dispersion. The slab is Mo48Si24, with its lowest 32 atoms held, in a cell of 1.35 nm² by 25 Å, with a dipole correction. Its k-mesh is 2×2 shifted for structures and 3×3 shifted for energies, which are extrapolated from a Gaussian smearing of 0.2 eV. Each energy had a search for lower electronic states. rev-vdW-DF2's also tested for a magnet, and the other methods have spin only where it found one. In a bond or a structure the slab's atoms are marked (s) and the layer's (l), and z is from the slab's highest atom under the layer alone. Atoms count as bonded within 1.22 times the sum of their covalent radii plus 0.1 Å, and hollows of different stacking aren't told apart. Wavenumbers are with the slab held still, so by the reduced mass the stretch of a bond to one of its atoms is too low, by up to about half where that atom is much the lighter. The layer is held still too, so the stretch of a heavy atom's bond to one of its light atoms can be several times too low. The layer's copies are spectators, and whatever the equation names is added to them. Every structure has that same count, which stay whole on the slab but are arranged anew, and its energy is taken against the layer alone, as its own search arranged it, which needn't be the lowest way. What is added can squeeze the spectators into the rest of a small cell, which can cost more than on a wide face at this coverage. Only a metal atom that is added, bare or in a complex, may bond to spectators, and not if one of its ligands is their like. Any other bond to one counts as another species, and so as another step. Whether such a layer would form, or last at a process's temperature, isn't tested here. Each reactant and product is at its lowest found, in a cell of its own with the whole layer.", "the_layer_alone_in_rev-vdW-DF2": {"copies_by_their_bonds": {"Cl to 1 Mo and 1 Si": 6}}, "search": "The learned potential PET-MAD began 18 scans and 40 guesses with the bonds half made, tried tops in 64 further arrangements of the spectators, and refined the lowest. DFT tried 2 of its lowest paths, and a lower one may exist. Moves between sites, of the spectators too, are taken to be faster than the step.", "known_errors": ["Against 15 barriers of small molecules on Ru, Rh, Ir and NiAl, derived from measurements (three are those of functionals that match molecular beams, one of them RPBE), the mean absolute error was 0.41 eV (46% of the mean size) in rev-vdW-DF2, 0.50 (55%) in r²SCAN+rVV10, 0.35 (39%) in optB88-vdW and 0.16 (18%) in RPBE. On average rev-vdW-DF2 put the 7 from the gas 0.56 eV (77%) too low, the 5 splittings on the surface 0.29 eV (31%) too low and the 3 recombinations 0.28 eV (22%) too high. In rev-vdW-DF2, 29 differences between them of over 0.2 eV (0.87 on average) were 58% off, and 86% had the right sign. So rev-vdW-DF2 missed our pass mark (0.2 eV and 25%, with differences under 50% off and 85% right in sign). RPBE met it. Trends between faces are barely tested. No measured case had a halogen, a precursor or a large ligand, or was on Mo or a silicide.", "That check is of clean faces. Among spectators only two values were checked, water's binding among O on Ru and CO's barrier to burning among O on Rh (with 0.44 of a layer, against the measured 0.5), and the mean absolute error was 0.18 eV (20% of the mean size) in rev-vdW-DF2, 0.33 (37%) in r²SCAN+rVV10, 0.18 (21%) in optB88-vdW and 0.27 (30%) in RPBE. These are too few for a pass.", "A lower arrangement may exist. A fragment that is no step's reactant has seldom had such a start.", "Of 161 random states and tops on covered faces, a search twice as long from another seed found one lower by over 0.1 eV for 29 (18%), by 1.12 eV at most, and only a higher one for 25. It found one for 1 of the 2 that had none.", "In 14 random cases with no spin in the narrower cells, VASP's r²SCAN+rVV10 gave the saddles' heights over their two ends within 0.008 eV of this program's on average (1.0% of their mean size), and 0.04 eV at worst."], "outcome": "The top is a saddle that was converged on DFT's forces, with a negative curvature along its mode. DFT relaxations from its two sides gave the structures before and after it. Those could stop at 0.05 eV/Å, so either may be a shelf and no true minimum.", "top_above_the_reactants_eV": {"covered": {"rev-vdW-DF2": 0.37, "r²SCAN+rVV10": 0.26, "optB88-vdW": 0.51, "RPBE": 0.25, "range": "0.26 eV, 75% of their mean size (0.25 eV without RPBE)"}}, "top_above_the_products_eV": {"covered": {"rev-vdW-DF2": 0.19, "r²SCAN+rVV10": 0.19, "optB88-vdW": 0.25, "RPBE": 0.1, "range": "0.15 eV, 82% of their mean size (0.06 eV without RPBE)"}, "clean": {"rev-vdW-DF2": 0.44, "r²SCAN+rVV10": 0.28, "optB88-vdW": 0.41, "RPBE": 0.14}}, "reaction_energy_eV": {"covered": {"rev-vdW-DF2": 0.18, "r²SCAN+rVV10": 0.07, "optB88-vdW": 0.27, "RPBE": 0.15, "range": "0.20 eV, 119% of their mean size (0.20 eV without RPBE)", "signs": "agree"}}, "rise_of_the_top_from_the_clean_face_eV": {"rev-vdW-DF2": -0.3, "r²SCAN+rVV10": -0.35, "optB88-vdW": -0.31, "RPBE": -0.11, "range": "0.24 eV, 90% of their mean size (0.05 eV without RPBE)", "signs": "agree"}, "rates": {"about": "By transition-state theory, at kT/h over the highest in free energy of the top and the two sides, with no tunnelling, diffusion or count of equivalent paths. Where two fragments meet, a constant is per site, and is to be multiplied by both coverages. The adsorbate's atoms vibrate harmonically on a rigid slab, with imaginary modes and those under 50 cm⁻¹ raised to that, which understates the entropy of what is loosely bound. They leave out the layer's own vibrations and the entropy of its arrangements.", "°C": [200, 300, 400], "forward": {"rev-vdW-DF2_zero_point_change_to_the_top_eV": -0.06, "rev-vdW-DF2_prefactor_over_the_top_at_300_°C_per_s": "1.1e+13", "log10_rate_constant_per_s": {"rev-vdW-DF2": [9.8, 10.4, 10.8], "r²SCAN+rVV10": [10.8, 11.3, 11.6], "optB88-vdW": [8.2, 9.1, 9.7], "RPBE": [11.0, 11.4, 11.7], "range": [2.8, 2.3, 2.0], "range_without_RPBE": [2.6, 2.2, 1.9]}}, "backward": {"rev-vdW-DF2_zero_point_change_to_the_top_eV": -0.03, "rev-vdW-DF2_prefactor_over_the_top_at_300_°C_per_s": "1.0e+13", "log10_rate_constant_per_s": {"rev-vdW-DF2": [11.3, 11.6, 11.9], "r²SCAN+rVV10": [11.3, 11.6, 11.9], "optB88-vdW": [10.7, 11.1, 11.4], "RPBE": [12.3, 12.4, 12.6], "range": [1.6, 1.3, 1.2], "range_without_RPBE": [0.6, 0.5, 0.5]}}}, "in_rev-vdW-DF2": {"apart": {"SiHI2*": "I to 1 Mo (×2); Si to 1 Mo", "H*": "H to 1 Mo", "SiI2*": "I to 1 Mo; Si to 1 Mo and 1 Si"}, "along_the_path": {"before": {"eV_against_the_top_on_the_structures_mesh": -0.28, "parting_Si2–H3_Å": 1.69, "bonded": "Si to 2 Mo and 2 Si; H to 1 Mo"}, "top": {"eV_against_the_top_on_the_structures_mesh": 0.0, "parting_Si2–H3_Å": 2.47, "bonded": "Si to 2 Mo and 2 Si; H to 1 Mo"}, "after": {"eV_against_the_top_on_the_structures_mesh": -0.01, "parting_Si2–H3_Å": 2.72, "bonded": "Si to 2 Mo and 2 Si; H to 1 Mo and 1 Si; I to 1 Si"}}, "at_the_top": {"bonds_to_the_slab_Å": {"Si2–Mo(s)": [2.51, 2.6], "Si2–Si(s)": [2.63, 2.65], "H3–Mo(s)": [1.79]}, "own_bonds_Å": {"I1–Si2": 2.56, "Si2–I4": 2.57}, "bader_charge_e": -0.51, "bader_charges_e": {"I1": -0.37, "Si2": 0.52, "H3": -0.3, "I4": -0.36}, "work_function_eV": {"the_layer_alone": 5.11, "with_it": 5.16}, "wavenumbers_cm-1": "416i 22 35 38 60 78 108 188 305 365 517 1642", "to_the_nearest_spectators_Å": ["H3–Cl(l) 2.99", "I4–Cl(l) 3.75", "I1–Cl(l) 3.82"], "structure_Å": "I1 0.00 0.00 3.14; Si2 -1.85 -0.74 1.53; H3 -2.89 1.46 1.11; I4 -3.78 -1.23 3.14; Mo(s) -1.47 -2.13 -0.52; Mo(s) -2.31 0.86 -0.47; Si(s) -3.89 -1.33 -0.04; Si(s) 0.12 0.04 -0.04; Cl(l) -4.97 3.53 1.69; Cl(l) -6.64 0.69 1.66; Cl(l) 2.91 -1.98 1.66"}}, "doubts": ["Some of these results are doubtful; see the notes after them."], "notes_on_the_results": {"doubts": ["In rev-vdW-DF2 1 of 5 starts of SiI2* on the clean face didn't stay as they were. The lowest of those became 2 I* + Si*, 0.32 eV below the given state, which may be short-lived."]}, "run_times": ["a search for a fragment's layers with the learned potential PET-MAD (92 atoms): 3,029 s on 16 vCPUs (AMD EPYC).", "anneals by molecular dynamics, and relaxations with a learned potential, and not DFT (78 atoms): 100 s on one shared H100.", "relaxations with a learned potential, and not DFT (78 atoms): 1 s on one shared H100.", "rev-vdW-DF2 relaxation of a slab in our DFT code, 4 runs (78 atoms): 60 to 77 s each on 16 vCPUs (AMD EPYC).", "rev-vdW-DF2 single point on a slab in our DFT code, with a search for lower electronic states, 4 runs (78 to 82 atoms): 35 to 1,051 s each on 16 vCPUs (AMD EPYC, Intel Xeon).", "a search for a fragment's poses with the learned potential PET-MAD (76 atoms): 358 s on 16 vCPUs (AMD EPYC).", "a search for a step's saddles with the learned potential PET-MAD, 2 runs (76 to 82 atoms): 595 to 1,033 s each on 16 vCPUs (AMD EPYC).", "a search for a fragment's poses among spectators with the learned potential PET-MAD (82 atoms): 357 s on 16 vCPUs (AMD EPYC).", "rev-vdW-DF2 search for a saddle and its ends in our DFT code, with the learned potential PET-MAD choosing the steps (82 atoms): 910 s on 16 vCPUs (Intel Xeon).", "r²SCAN+rVV10 single point on a slab in our DFT code, with a search for lower electronic states, 2 runs (78 to 82 atoms): 153 to 410 s each on 16 vCPUs (AMD EPYC, Intel Xeon).", "optB88-vdW single point on a slab in our DFT code, with a search for lower electronic states, 2 runs (78 to 82 atoms): 48 to 55 s each on 16 vCPUs (AMD EPYC).", "RPBE single point on a slab in our DFT code, with a search for lower electronic states, 2 runs (78 to 82 atoms): 29 to 74 s each on 16 vCPUs (AMD EPYC).", "rev-vdW-DF2 force constants of an adsorbate by finite differences in our DFT code (82 atoms): 353 s on 16 vCPUs (AMD EPYC)."]}